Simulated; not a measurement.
{"formula": "PtV2Se6", "space_group": "C2/m", "property": "relaxed structure and formation energy", "method": {"name": "r²SCAN+rVV10", "program": "dft", "known_error": "On layered crystals in our tests, it missed measured formation enthalpies by 0.08 eV per atom and volumes by 1.9% on average. Its competing phases and elements may have used any of our builds. Put on one zero, their energies agreed within 0.13 meV per atom in nine of ten, but about one magnetic run in fifty ended in another state."}, "notes": ["The values with spin–orbit coupling rest on a further run, with no atom moved. All the others leave it out.", "The hull is built from a list of measured and predicted phases of these elements, in the same method. Most of those were relaxed by a learned potential and then loosely by DFT, which in a few left the potential's cell as it was.", "In our tests the cohesive energies of 22 transition metals missed by 0.4 eV per atom on average, and a compound carries its elements' errors in proportion.", "The states at the Fermi level are averaged over about 0.1 eV.", "A label such as Se1 counts that element's sites, in the structure's order.", "The formation energy is relative to fcc Pt, bcc V and trigonal Se.", "Our list of phases has no other structure of this formula, so none was compared."], "structure": {"cell": {"a": 12.434, "b": 3.208, "c": 10.193, "beta": 116.08}, "sites": [["Pt", "2a", 0, 0, 0], ["V", "4i", 0.3239, 0, 0.7088], ["Se", "4i", 0.0087, 0, 0.2446], ["Se", "4i", 0.2183, 0, 0.1319], ["Se", "4i", 0.3338, 0, 0.4564]], "relaxed_in": "r²SCAN+rVV10", "before_relaxation": {"source": "a calculated one from the Alexandria database", "space_group": "C2/m", "cell": {"a": 13.494, "b": 3.226, "c": 10.667, "beta": 120.04}, "sites": [["Pt", "2a", 0, 0, 0], ["V", "4i", 0.3265, 0, 0.7095], ["Se", "4i", 0.0146, 0, 0.2405], ["Se", "4i", 0.2117, 0, 0.1384], ["Se", "4i", 0.3271, 0, 0.4612]]}}, "values": {"formation_energy_eV_per_atom": -0.629, "energy_above_hull_meV_per_atom": 89, "cohesive_energy_eV_per_atom": 4.21, "band_gap_eV": 0.0, "states_at_fermi_level_per_eV_per_atom": 0.21, "unenhanced_sommerfeld_coefficient_mJ_per_K2_per_mol_of_atoms": 0.48, "density_g_per_cm3": 7.01, "volume_Å3_per_atom": 20.29, "magnetic_order": "none", "formation_energy_with_spin_orbit_eV_per_atom": -0.623, "band_gap_with_spin_orbit_eV": 0.0, "states_at_fermi_level_with_spin_orbit_per_eV_per_atom": 0.21, "dimensions_of_bonding": 2, "is_polar": false, "nearest_neighbours_Å": {"Pt–Se": 2.44, "V–Se": 2.5}, "neighbours": {"Pt": "4 Se (2 at 2.44 and 2 at 2.45 Å) [PtSe₄ square, angles 84 to 96°]", "V": "7 Se (4 at 2.50, 2 at 2.52 and 1 at 2.63 Å) and 2 V at 3.21 Å", "Se1": "1 Pt at 2.45 Å and 2 V at 2.50 Å", "Se2": "1 Pt at 2.44 Å, 2 V at 2.50 Å and 1 Se at 2.97 Å", "Se3": "3 V (2 at 2.52 and 1 at 2.63 Å) and 3 Se (1 at 2.97 and 2 at 3.06 Å)"}, "shortest_distances_of_other_pairs_Å": {"Pt–Pt": 3.21, "Pt–V": 3.23}, "lowest_mixture_of_other_formulas": [{"formula": "V5Se8", "space_group": "C2/m", "share_of_atoms": 0.498, "formation_energy_eV_per_atom": -0.987, "structure_is_from": "the Materials Project"}, {"formula": "PtSe2", "space_group": "P-3m1", "share_of_atoms": 0.333, "formation_energy_eV_per_atom": -0.443, "structure_is_from": "the Materials Project"}, {"formula": "V2Se9", "space_group": "C2/c", "share_of_atoms": 0.169, "formation_energy_eV_per_atom": -0.471, "structure_is_from": "the Materials Project"}], "energy_above_that_mixture_meV_per_atom": 89}, "notes_on_the_results": {"notes": ["DFT reaches this structure both by itself and after a learned potential has taken the relaxation's first steps. No distortion of lower symmetry was looked for, except any that an order of spins or orbitals brings, so the crystal may be unstable against one.", "Through its 4 Se, Pt shares edges with 4 V. Through its 7 Se, V shares faces with 2 V, and edges with 2 Pt and 2 V.", "The strongest bonds, judged by their lengths, form layers, and the shortest contact between those is Se–Se at 3.51 Å.", "No lower state came from starting with parallel or opposed spins.", "It has no gap, as the valence and conduction bands overlap, by at least 0.57 eV.", "With spin–orbit coupling it has no gap, as the valence and conduction bands overlap by at least 0.59 eV. Without it there is none, as they overlap by at least 0.57 eV. The two overlaps come from different k-points, so a change in them needn't all be the coupling's."]}, "run_times": {"relaxation_and_ground_state": ["The learned potential PET-OMat, first guess at the structure, which DFT may not use (9 atoms): 7 s on 4 vCPUs (AMD EPYC).", "r²SCAN+rVV10 single point, 6 runs (9 atoms): from 11 s (216 k-points, light settings) to 28 s (54 k-points, spin-polarised) on 4 vCPUs (Intel Xeon), summing to 1.8 min.", "r²SCAN+rVV10 single point, 8 runs (spin-polarised, light settings): from 9 s (9 atoms, 225 k-points) to 48 s (18 atoms, 120 k-points) on 16 vCPUs (Intel Xeon), summing to 3.2 min.", "r²SCAN+rVV10 relaxation, 6 runs (9 atoms): from 10 s (108 k-points, 4 steps) to 26 s (80 k-points, spin-polarised, 6 steps) on 16 vCPUs (Intel Xeon), summing to 1.9 min.", "r²SCAN+rVV10 single point with band energies, 4 runs (9 atoms, 288 k-points): from 8 s (bands at 48 k-points) to 60 s (bands at 1,214 k-points) on 16 vCPUs (Intel Xeon), summing to 1.7 min.", "r²SCAN+rVV10 single point with density of states (9 atoms, 108 k-points, 864-point k-mesh for the density of states): 15 s on 16 vCPUs (Intel Xeon).", "r²SCAN+rVV10+SOC single point with density of states (9 atoms, 108 k-points, 864-point k-mesh for the density of states): 40 s on 16 vCPUs (Intel Xeon).", "r²SCAN+rVV10+SOC single point with band energies (9 atoms, 108 k-points, bands at 11 k-points): 15 s on 16 vCPUs (Intel Xeon).", "Together these used 2.2 vCPU-hours."]}}